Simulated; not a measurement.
{"formula": "MoAuAl2", "space_group": "P4/mmm", "property": "relaxed structure and formation energy", "method": {"name": "r²SCAN", "program": "our DFT code", "known_error": "On alloys and other crystals with few anions or none in our tests, it missed measured formation enthalpies by 0.05 eV per atom and volumes by 1.5% on average. Its competing phases and elements may have used any of our builds. Put on one zero, their energies agreed within 0.13 meV per atom in nine of ten, but about one magnetic run in fifty ended in another state."}, "notes": ["A learned potential took the relaxation's first steps, and DFT finished it. No distortion of lower symmetry was looked for, except any that an order of spins or orbitals brings, so the crystal may be unstable against one.", "The values with spin–orbit coupling rest on a further run, with no atom moved and the spins started along c. All the others leave it out. In our tests on six compounds, our DFT code and VASP differed by 0.01 eV per atom on average in the coupling's effect on the formation energy.", "The hull is built from a list of measured and predicted phases of these elements, in the same method. Most of those were relaxed by a learned potential and then loosely by DFT, which in a few left the potential's cell as it was.", "In our tests the cohesive energies of 22 transition metals missed by 0.4 eV per atom on average, and a compound carries its elements' errors in proportion.", "The states at the Fermi level are averaged over about 0.1 eV.", "The formation energy is relative to bcc Mo, fcc Au and fcc Al.", "Our list of phases has no other structure of this formula, so none was compared.", "r²SCAN can give a metal moments that are too large, or that the real one lacks, and can choose the wrong order."], "structure": {"cell": {"a": 4.17, "c": 3.503}, "sites": [["Mo", "1a", 0, 0, 0], ["Au", "1c", 0.5, 0.5, 0], ["Al", "2e", 0, 0.5, 0.5]], "relaxed_in": "r²SCAN", "before_relaxation": {"source": "a calculated one from the Alexandria database", "space_group": "P4/mmm", "cell": {"a": 4.219, "c": 3.483}, "sites": [["Mo", "1a", 0, 0, 0], ["Au", "1c", 0.5, 0.5, 0], ["Al", "2e", 0, 0.5, 0.5]]}}, "values": {"formation_energy_eV_per_atom": -0.337, "energy_above_hull_meV_per_atom": 58, "cohesive_energy_eV_per_atom": 4.4, "band_gap_eV": 0.0, "states_at_fermi_level_per_eV_per_atom": 0.26, "unenhanced_sommerfeld_coefficient_mJ_per_K2_per_mol_of_atoms": 0.6, "density_g_per_cm3": 9.45, "volume_Å3_per_atom": 15.23, "magnetic_order": "antiferromagnetic", "kind_of_order_is_decided_in_this_method": true, "net_moment_μB_per_formula_unit": 0.0, "formation_energy_with_spin_orbit_eV_per_atom": -0.355, "band_gap_with_spin_orbit_eV": 0.0, "states_at_fermi_level_with_spin_orbit_per_eV_per_atom": 0.27, "dimensions_of_bonding": 3, "is_polar": false, "nearest_neighbours_Å": {"Au–Al": 2.72, "Mo–Al": 2.72}, "neighbours": {"Mo": "8 Al at 2.72 Å and 4 Au at 2.95 Å [cuboctahedron]", "Au": "8 Al at 2.72 Å and 4 Mo at 2.95 Å [cuboctahedron]", "Al": "4 Mo at 2.72 Å, 4 Au at 2.72 Å and 4 Al at 2.95 Å [cuboctahedron]"}, "shortest_distances_of_other_pairs_Å": {"Mo–Mo": 3.5, "Au–Au": 3.5}, "lowest_mixture_of_other_formulas": [{"formula": "AuAl2", "space_group": "Fm-3m", "share_of_atoms": 0.575, "formation_energy_eV_per_atom": -0.483, "structure_is_from": "the Materials Project"}, {"formula": "Mo3Al", "space_group": "Pm-3n", "share_of_atoms": 0.333, "formation_energy_eV_per_atom": -0.257, "structure_is_from": "the Materials Project"}, {"formula": "Au7Al4", "space_group": "P2_1/m", "share_of_atoms": 0.092, "formation_energy_eV_per_atom": -0.349, "structure_is_from": "our own calculations"}], "energy_above_that_mixture_meV_per_atom": 58}, "notes_on_the_results": {"notes": ["Its electrons could fill whole bands, but these overlap the next by at least 1.91 eV."]}, "run_times": {"relaxation_and_ground_state": ["The learned potential PET-MAD, first guess at the structure, which DFT may not use (4 atoms): 16 s on 4 vCPUs (AMD EPYC).", "Our DFT code, r²SCAN single point, 13 runs: from 6 s (4 atoms, 144 k-points, spin-polarised) to 14 s (16 atoms, 196 k-points, spin-polarised, light settings) on 4 vCPUs (AMD EPYC), summing to 2.0 min.", "Our DFT code, r²SCAN single point, 3 runs (spin-polarised): from 11 s (8 atoms, 1,694 k-points) to 14 s (16 atoms, 256 k-points, light settings) on 16 vCPUs (AMD EPYC), summing to 38 s.", "Our DFT code, r²SCAN relaxation (4 atoms, 600 k-points, spin-polarised, 4 steps): 10 s on 4 vCPUs (AMD EPYC).", "Our DFT code, r²SCAN relaxation, 3 runs (spin-polarised, 4 steps): from 9 s (4 atoms, 3,328 k-points) to 15 s (4 atoms, 3,388 k-points) on 16 vCPUs (AMD EPYC), summing to 38 s.", "Our DFT code, r²SCAN single point (8 atoms, 350 k-points, spin-polarised, light settings): 22 s on 4 vCPUs (AMD EPYC).", "Our DFT code, r²SCAN single point with band energies (8 atoms, 1,694 k-points, bands at 186 k-points, spin-polarised): 11 s on 16 vCPUs (AMD EPYC).", "Our DFT code, r²SCAN single point with density of states (8 atoms, 144 k-points, 1,152-point k-mesh for the density of states, spin-polarised): 7 s on 16 vCPUs (AMD EPYC).", "Our DFT code, r²SCAN+SOC single point with density of states (8 atoms, 144 k-points, 1,152-point k-mesh for the density of states): 17 s on 16 vCPUs (AMD EPYC).", "Together these used 41 vCPU-minutes."]}}